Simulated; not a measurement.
{"formula": "CsCaTiBr6", "space_group": "C2", "property": "magnetic ground state among collinear orders", "method": {"name": "r²SCAN+U+rVV10 (U = 1.4 eV on Ti)", "program": "dft", "known_error": "On oxides and halides with a U in our tests, it told rightly whether a magnet has a net moment or is an antiferromagnet in 158 of 184, missed measured ordered moments by 0.3 μB on average, and gave an order to 10 of 11 that really have none. Its competing phases and elements may have used any of our builds. Put on one zero, their energies agreed within 0.13 meV per atom in nine of ten, but about one magnetic run in fifty ended in another state."}, "notes": ["The moments are spins alone, and a site's is that within a sphere whose radius is about 0.4 of its atom's shortest bond.", "The crystal's structure is within 0.1 Å of space group P312.", "In our tests on five chlorides and bromides, the gap in r²SCAN with a U was up to 1.5 eV too narrow.", "A U can give moments to a compound with one d electron that really has none, as it does the metal SrVO₃, and VO₂, whose ions really pair.", "With a U, an order of the d orbitals can distort a crystal far more than it really does."], "caution": "Some of these results are doubtful; see the notes after them.", "structure": {"cell": {"a": 7.116, "b": 12.206, "c": 7.987, "beta": 90.39}, "sites": [["Cs", "2a", 0, 0, 0], ["Ca", "2b", 0, 0.6682, 0.5], ["Ti", "2b", 0, 0.3324, 0.5], ["Br", "4c", 0.1369, 0.4863, 0.6924], ["Br", "4c", 0.1623, 0.1903, 0.6933], ["Br", "4c", 0.2033, 0.8263, 0.6932]], "relaxed_in": "r²SCAN+U+rVV10 (U = 1.4 eV on Ti)", "starting_structure": "a calculated one from the Alexandria database"}, "values": {"magnetic_order": "ferromagnetic", "kind_of_order_is_decided_in_this_method": false, "net_moment_μB_per_formula_unit": 1.0, "magnetisation_T": 0.034, "site_moments_μB": {"Ti": 0.89}, "list_of_orders": [{"order": "parallel spins", "energy_meV_per_magnetic_atom": 0}, {"order": "spins opposed in none of the Ti–Ti pairs at 7.06 Å and all at 7.99 Å", "energy_meV_per_magnetic_atom": 0.0}, {"order": "spins opposed in half of the Ti–Ti pairs at 7.06 Å and none at 7.99 Å", "energy_meV_per_magnetic_atom": 0.1}, {"order": "spins opposed in half of the Ti–Ti pairs at 7.06 Å and all at 7.99 Å", "energy_meV_per_magnetic_atom": 0.1}, {"order": "spins opposed in all of the Ti–Ti pairs at 7.06 Å and all at 7.99 Å", "energy_meV_per_magnetic_atom": 0.3}]}, "ground_state": {"method": "r²SCAN+U+rVV10", "program": "dft", "energy_above_hull_meV_per_atom": 55}, "notes_on_the_results": {"notes": ["By their coarse meshes of k-points, the list's energies can be several meV off.", "The crystal's relaxation began in space group P312 with 9 atoms in the primitive cell, and didn't keep that symmetry.", "The magnetic order is undecided, since the lowest states are too close to rank with confidence. One of them has opposed spins and no net moment, and the values are for another. The spins lie 7.1 Å or more apart and hardly couple, so they would be paramagnetic at all but the lowest temperatures.", "This is the lowest state found from seven collinear starts. The list's distances and energies, per Ti, are from rougher runs with fewer k-points, on the structure relaxed from parallel spins. With the full k-points, and relaxed only where that promised a gain, the best other state lies within 0.1 meV per Ti of it. In the rougher runs, an opposed order at +0.1 meV per Ti has a gap in r²SCAN+U+rVV10 that is 0.12 eV wider than parallel spins'. The list leaves out further states, from +0.3 up.", "The electrons with a U may settle in several states, and this is the lowest that a search found in this cell. The orbitals with a U have less symmetry than the starting structure, and the atoms were free to follow. A run that starts from free atoms' orbitals, with high parallel spins, ends instead in a metal. That lies 49 meV per atom above the lowest state that a search of the orbitals finds, with both on a starting guess that a learned potential had relaxed and DFT hadn't."]}}